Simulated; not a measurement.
{"formula": "Sr2GaTaO6", "space_group": "I4/m", "property": "point defect", "of": {"defect": "Ta vacancy"}, "method": {"name": "r²SCAN supercell at one k-point, searched from several starting structures in PBEsol, corrected for its size, and set against HSE06's band edges", "program": "VASP 6.6.1, with our DFT code for the band edges and the permittivity, and pydefect 0.10.1 for the correction", "known_error": "This sort of defect wasn't checked systematically, but donors' levels deeper than 0.1 eV were 0.4 eV from measured ones on average, and anion vacancies' 0.6 eV, and localised holes were up to 0.8 eV too deep; formation energies were 0.5 eV off for Schottky and Frenkel pairs, nearly all in halides, and a like calculation of neutral oxygen vacancies was 0.8 eV off."}, "notes": ["Charges from +3 to −5 were calculated, in a supercell of 60 atoms whose images lie 9.6 Å apart. There, at one mean-value k-point, away from Γ, VASP relaxed 75 defect structures with PBEsol, and then, with r²SCAN, the best at each charge that the defect held. A relaxation stops, often at its first step in the second functional, once it is predicted to gain under 4 meV more in the first or 8 meV in the second, and that gain is counted. One that runs out of steps may have up to 50 meV left. The size correction (after Kumagai and Oba) uses a static permittivity of 25 to 27 by axis.", "The remaining notes are on the crystal's structure and ground state.", "In a wide-gap oxide of Ti, V, Nb, Ta, Mo or W, the gap in r²SCAN is typically 0 to 15% below the measured edge of absorption, by our tests.", "With spin–orbit coupling a gap in r²SCAN is usually too narrow, so it needn't be nearer the real one than the gap without."], "caution": "Some of these results are doubtful; see the notes after them.", "values": {"host_band_gap_eV": 5.66, "stable_charges": null, "transition_levels": [{"charges": "+3/+2", "above_valence_band_eV": 1.13, "below_conduction_band_eV": 4.54}, {"charges": "+2/+1", "above_valence_band_eV": null, "below_conduction_band_eV": null}, {"charges": "+1/0", "above_valence_band_eV": null, "below_conduction_band_eV": null}, {"charges": "0/-1", "above_valence_band_eV": 1.7, "below_conduction_band_eV": 3.96}, {"charges": "-1/-4", "above_valence_band_eV": 1.93, "below_conduction_band_eV": 3.74}, {"charges": "-4/-5", "above_valence_band_eV": 1.98, "below_conduction_band_eV": 3.69, "kind": "hole localised at the defect"}], "formation_energy_with_fermi_level_at_valence_band_top_eV": {"+3": 2.06, "+2": 3.18, "+1": null, "0": 6.47, "-1": 8.17, "-2": 10.21, "-3": 12.53, "-4": 13.95, "-5": 15.93}, "formation_energy_with_fermi_level_in_mid_gap_eV": 1.77, "growth_for_these_energies": {"favours_the_defect": "most", "chemical_potentials_from_elements_at_0_K_eV": {"Ta": -10.01}, "in_equilibrium_with": ["O₂ gas at 1000 K and 1 bar", "solid Sr₃Ga₄O₉ from the Materials Project", "solid Sr₄GaTaO₈ (structure by analogy)"]}, "opposite_growth": {"chemical_potentials_from_elements_at_0_K_eV": {"Ta": -2.41}, "in_equilibrium_with": ["elemental Ga", "solid Sr₅Ta₄O₁₅ from the Materials Project"], "adds_to_formation_energy_eV": 7.61}, "unpaired_electrons": {"+3": null, "+2": 1, "+1": 0, "0": 1, "-1": 0, "-4": 1, "-5": 0}, "capture_of_a_carrier": {"charge_before": -1, "captures": "electron", "zero_phonon_line_eV": 3.62, "relaxation_energy_eV": 3.35, "mean_phonon_energy_meV": 50, "huang_rhys_factor": 66.9, "classical_barrier_to_nonradiative_capture_eV": 0.01, "emission_peak_if_radiative_eV": null, "emission_width_at_300_K_eV": null}}, "structure": {"cell": {"a": 5.561, "c": 7.927}, "sites": [["Sr", "4d", 0, 0.5, 0.25], ["Ga", "2a", 0, 0, 0], ["Ta", "2b", 0, 0, 0.5], ["O", "4e", 0, 0, 0.2503], ["O", "8h", 0.2222, 0.2777, 0]], "relaxed_in": "r²SCAN", "starting_structure": "a measured one from the Crystallography Open Database"}, "ground_state": {"method": "r²SCAN", "program": "our DFT code", "energy_above_hull_meV_per_atom": 0, "magnetic_order": "none"}, "notes_on_the_results": {"notes": ["Aligned by the mean electrostatic potential, HSE06's valence-band top lies 0.76 eV below r²SCAN's, and its conduction-band bottom 0.32 eV above r²SCAN's, whose gap is 4.59 eV with the supercell's settings. These values leave out spin–orbit coupling, which narrows the ground state's gap by 0.11 eV. Unless it is said below, a deep level stays put while those edges move, so its depth changes by that edge's shift.", "The level (−1/−4) takes more than one electron at once (negative U), and there the charge −2 lies 0.11 eV higher and −3 lies 0.50 eV higher. At the level (−4/−5) the hole is localised on a single O (one with 1 Ga and 4 Sr neighbours). Its energy is taken from the orbital that it empties, in the distorted cell with that orbital filled, since r²SCAN would spread it out, and moves with the valence-band top from r²SCAN to HSE06.", "At a charge of −5, its 6 nearest O (at first 1.98 Å away) move about 0.2 Å outwards. At a charge of −1, one O atom nearby moves 1.5 Å towards the site, and then has 2 O at 1.46 to 1.49 Å. At a charge of 0, with one unpaired electron and 79% of the atoms' spin on four O, one O atom nearby moves 1.5 Å towards the site, and then has 2 O at 1.39 to 1.43 Å. At a charge of +2, with one unpaired electron and 77% of the atoms' spin on three O, one O atom nearby moves 1.5 Å, and then has 2 O at 1.43 Å, while one other O atom moves 1.4 Å, and 5 atoms have between them formed 3 O–O bonds of 1.40 to 1.44 Å. At a charge of +3, with two unpaired electrons and 69% of the atoms' spin on three O, one O atom nearby moves 1.5 Å, and then has 2 O at 1.38 to 1.41 Å, while one other O atom moves 1.3 Å, and 5 atoms have between them formed 3 O–O bonds of 1.31 to 1.41 Å. At a charge of −4 the defect has the localised hole. 71% of its orbital is on one O, with 6% on another O nearby. The first O's bond to Ga, of 1.85 Å, lengthens by 0.08 Å, and its 4 bonds to Sr, of 2.39 to 2.78 Å, lengthen by between 0.03 and 0.22 Å.", "At a charge of +1 it or the atoms near it can rearrange, but the best such structure that was found misses being stable by 0.22 eV where it comes nearest: one O atom nearby moves 2.0 Å, into the empty site, and then has 2 O at 1.38 to 1.60 Å, while one other O atom moves 1.4 Å, and 4 atoms have between them formed 2 O–O bonds of 1.38 to 1.41 Å.", "At a charge of −1 the defect can capture an electron from the conduction-band bottom, which frees 3.62 eV. The atoms then move, by 4.6 amu^½ Å in mass-weighted distance, and give 3.35 eV to phonons, so the emission peaks at 0.27 eV. Of that relaxation, 0.40 eV is the correction for the cell's size, mostly for the ions' polarisation beyond it. The motion and its forces are only those within the cell. By the forces that set off that motion, the phonons' mean energy is 50 meV, and so the Huang–Rhys factor is 67. That makes the band 0.97 eV wide at half its height in the cold, and 1.12 eV at 300 K. The two states' parabolas cross 0.01 eV up, which is the classical barrier to capture without light. Any error in HSE06's gap passes into these energies. This capture is at the level (−1/−2), 2.04 eV above the valence-band top and 3.62 eV below the conduction-band bottom. That isn't among the levels above, since the state at a charge of −2 misses being stable by 0.11 eV where it comes nearest. In that state, with one unpaired electron and 75% of the atoms' spin on two O, one O atom nearby moves 1.5 Å, and then has 1 O at 1.41 Å. Stiff modes rule the phonons' mean energy, so the Huang–Rhys factor is a lower bound. By these energies so much of what the capture frees goes to phonons that it would hardly give light, so its peak and width are only for information. The electron is taken from its band's edge, though by this method it first traps itself in this crystal, by 0.56 eV, which would lower the zero-phonon line by as much. In our tests in GaN, this method's emission peaks were 0.15 to 0.9 eV too low.", "At a charge of −3 or above, the vacancy's holes can bond the anions around it in many ways. So further starting structures brought those anions together, or moved one towards the empty site. The most promising new structures, if any, were also relaxed in r²SCAN, and count where it finds them clearly lower. A still lower one isn't ruled out. The spin isn't settled, since with no unpaired electrons the charge of +3 lies only about 0.11 eV higher than with two. At a charge of −5 the correction for the cell's size is 3.5 eV. It takes the charge as a point, and hasn't been tested here at so high a charge, so what rests on that state is less sure than usual.", "The closed shell at a charge of +1 came out unstable beside a stable open one, from whose structure it wasn't started. So a lower form or spin of it may have been missed, and its energy and levels aren't settled. With the Fermi level at the conduction-band bottom, Ga on Ta's site and a distant vacancy of Ga together cost 1.7 eV less, so there this vacancy may turn into such a pair. By this method a hole also traps itself in the perfect crystal, by 0.38 eV, so no more than the rest of its depth binds it to the defect.", "These numbers aren't settled, and are only for information. The charges that came out stable are +3, +2, 0, −1, −4 and −5. With the Fermi level at the valence-band top, the formation energy came out at 5.05 eV at a charge of +1. Counted from the valence-band top, the runs put the level (+2/0) at 1.64 eV.", "O₂ is taken as no richer than at 1000 K and 1 bar, and all else is at 0 K. With the Fermi level less than 2.48 eV below the conduction-band bottom its energy is below zero, so it would form until it had pushed the Fermi level back.", "The size correction reaches 3.5 eV, so the energy at a charge of −3 and −5 is less sure. Each charge's spin was chosen at a k-point that splits degenerate levels, and in PBEsol unless another came close there, so a higher one may be the true one. Only the nearest neighbours are listed, so longer bonds may be left out. In such a compound of Ta, HSE06's gap may be too wide as well as too narrow, and the levels' depths err with it. The edges' error also passes into the formation energies of charged states, and of those with a shallow or localised carrier."]}, "run_times": {"this_property": ["Our DFT code, HSE06 single point with band energies (10 atoms, 4×4×4 k-mesh, bands at 3 k-points): 24 s on 16 vCPUs (AMD EPYC).", "Our DFT code, r²SCAN single point with band energies (10 atoms, 6×6×6 k-mesh, bands at 4 k-points): 11 s on 4 vCPUs (AMD EPYC).", "Our DFT code, r²SCAN DFPT Γ-point phonons, permittivity and Born charges with their ground state (10 atoms, 4×4×4 k-mesh, further k-points of its own for the field's response): 21 s on 16 vCPUs (Intel Xeon).", "pydefect, finite-size charge corrections, 95 runs: 2 to 4 s each on 4 vCPUs, summing to 3.5 min.", "Its runs, timed or not, include those on the perfect crystal, and any on an element, but not those behind its hull of competing phases."]}}